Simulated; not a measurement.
{"formula": "CoIrCuGe", "space_group": "F-43m", "property": "magnetic ground state among collinear orders", "method": {"name": "r²SCAN", "program": "dft", "known_error": "On metals of V to Ni other than oxides and halides in our tests, it told rightly whether a magnet has a net moment or is an antiferromagnet in 82 of 96, made strong magnets' net moments 14% too large on average, and gave moments to 13 of 22 that have no magnetic order. Its competing phases and elements may have used any of our builds. Put on one zero, their energies agreed within 0.13 meV per atom in nine of ten, but about one magnetic run in fifty ended in another state."}, "notes": ["The moments are spins alone, and a site's is that within a sphere whose radius is about 0.4 of its atom's shortest bond.", "The values with spin–orbit coupling rest on a further run, with no atom moved and the spins started along c. All the others leave it out.", "r²SCAN puts the magnetic metals Cr, Fe and Co too low in energy beside many of their compounds, so one that has been made can seem unstable, most of all where that element is among its competing phases.", "Plain r²SCAN's moments in the antiferromagnetic metals that we tested were about right where the measured ones are large, but 1 to 2 μB too high where those are about 2 μB or less. Plain r²SCAN also gives moments, small or large, to many metals that have no magnetic order."], "caution": "Some of these results are doubtful; see the notes after them.", "values": {"magnetic_order": "antiferromagnetic", "kind_of_order_is_decided_in_this_method": true, "net_moment_μB_per_formula_unit": 0.0, "site_moments_μB": {"Co": [1.46, -1.46], "Cu": [0.04, -0.04]}, "with_spin_orbit": {"sizes_of_spin_moments_μB": {"Co": 1.45}}, "without_it_on_the_same_k_points": {"sizes_of_spin_moments_μB": {"Co": 1.45}}, "list_of_orders": [{"order": "the ground state's order (spins opposed in half of the Co–Co pairs at 4.16 Å and all at 5.88 Å)", "energy_meV_per_magnetic_atom": -107}, {"order": "spins opposed in 2/3 of the Co–Co pairs at 4.16 Å and 1/3 at 5.88 Å", "energy_meV_per_magnetic_atom": -42}, {"order": "spins opposed in 2/3 of the Co–Co pairs at 4.16 Å and none at 5.88 Å", "energy_meV_per_magnetic_atom": -8.9}, {"order": "parallel spins", "energy_meV_per_magnetic_atom": 0}]}, "structure": {"cell": {"a": 5.871}, "sites": [["Co", "4a", 0, 0, 0], ["Ir", "4b", 0.5, 0.5, 0.5], ["Cu", "4c", 0.25, 0.25, 0.25], ["Ge", "4d", 0.75, 0.75, 0.75]], "relaxed_in": "r²SCAN", "starting_structure": "a calculated one from the Open Quantum Materials Database"}, "ground_state": {"method": "r²SCAN", "program": "dft", "energy_above_hull_meV_per_atom": 117}, "notes_on_the_results": {"notes": ["By their coarse meshes of k-points, the list's energies can be several meV off.", "Spins are opposed in half of the Co–Co pairs at 4.15 Å and in all at 5.87 Å. The spins form alternating (111) layers, 3.4 Å apart.", "This is the lowest state found from five collinear starts. The list's distances and energies, per Co, are from rougher runs with fewer k-points, on the structure relaxed from parallel spins. With the two compared states relaxed and with the full k-points, this state lies 108 meV per Co below parallel spins. The list leaves out the state without moments, which lies at +138."]}}